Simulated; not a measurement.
{"fragment": "Mo(PF3)6", "formula": "MoP6F18", "covered_by": "I*, 6 in the cell, or 3.4 a nm²", "face": "Mo(110)", "about": "Part of a network of reactions for the thermal atomic layer deposition of Mo on itself. The slab was cut from the crystal at rev-vdW-DF2's lattice (a = 3.149 Å), and is 6.7 Å thick, with its lowest 50% of atoms held. In rev-vdW-DF2's tests of this slab with Cl, CO and an adatom, a finer k-mesh than the energies' moved an energy of adsorption by up to 0.03 eV (1.5%), a wider cell (where the site was the same) by 0.02 eV (0.8%), and more held layers by 0.02 eV (0.9%), where the percentages are of those energies' mean size. ", "method": "Plane-wave PAW DFT in our DFT code. rev-vdW-DF2 made the structures and vibrations, from starts that learned potentials proposed, and r²SCAN+rVV10, optB88-vdW and RPBE are single points on those structures. optB88-vdW is close kin to rev-vdW-DF2, so their agreement shows little. RPBE has no dispersion, so it binds large fragments too weakly, to the slab and to each other. A star marks what is adsorbed. Energies are electronic, with no zero-point energy unless they say so. PET-MAD ran with D3 dispersion. The slab is Mo100, with its lowest 50 atoms held, in a cell of 1.75 nm² by 30 Å, with a dipole correction. Its k-mesh is 2×2 shifted for structures and 3×3 for energies, which are extrapolated from a Gaussian smearing of 0.2 eV. Each energy had a search for lower electronic states. rev-vdW-DF2's also tested for a magnet, and the other methods have spin only where it found one. In a bond or a structure the slab's atoms are marked (s) and the layer's (l), and z is from the slab's highest atom under the layer alone. Atoms count as bonded within 1.22 times the sum of their covalent radii plus 0.1 Å, and hollows of different stacking aren't told apart. Wavenumbers are with the slab held still, so by the reduced mass the stretch of a bond to one of its atoms is too low, by up to about half where that atom is much the lighter. The layer is held still too, so the stretch of a heavy atom's bond to one of its light atoms can be several times too low. The layer's copies are spectators, and whatever the equation names is added to them. Every structure has that same count, which stay whole on the slab but are arranged anew, and its energy is taken against the layer alone, as its own search arranged it, which needn't be the lowest way. What is added can squeeze the spectators into the rest of a small cell, which can cost more than on a wide face at this coverage. Only a metal atom that is added, bare or in a complex, may bond to spectators, and not if one of its ligands is their like. Any other bond to one counts as another species, and so as another step. Whether such a layer would form, or last at a process's temperature, isn't tested here.", "the_layer_alone_in_rev-vdW-DF2": {"copies_by_their_bonds": {"I to 3 Mo": 6}}, "known_errors": ["Against 9 binding energies of H, O and small molecules on Ru, Rh and Ir, derived from measurements, the mean absolute error was 0.33 eV (29% of the mean size) in rev-vdW-DF2, 0.49 (43%) in r²SCAN+rVV10, 0.33 (29%) in optB88-vdW and 0.29 (25%) in RPBE. In rev-vdW-DF2, all of them were too strong. RPBE's error is mostly that of NH₃ and two alkanes, which it binds too weakly or not at all. In rev-vdW-DF2, 7 differences between them of over 0.2 eV (0.61 on average) were 25% off, and 100% had the right sign. So rev-vdW-DF2 missed our pass mark (0.2 eV and 25%, with differences under 50% off and 85% right in sign). Trends between faces are barely tested. No measured case had a halogen, a precursor or a large ligand, or was on Mo or a compound.", "In all 26 whole reactions that were checked against tabulated enthalpies (of metal halides, carbonyls and RuO₄), all four methods put the way from the gaseous precursor to the film too far uphill, by a mean 1.6 to 1.9 eV a molecule (47% to 57% of the mean size). Their spread doesn't show this error, and how it's shared among the steps is unknown.", "That check is of clean faces. Among spectators only two values were checked, water's binding among O on Ru and CO's barrier to burning among O on Rh (with 0.44 of a layer, against the measured 0.5), and the mean absolute error was 0.18 eV (20% of the mean size) in rev-vdW-DF2, 0.33 (37%) in r²SCAN+rVV10, 0.18 (21%) in optB88-vdW and 0.27 (30%) in RPBE. These are too few for a pass.", "A lower arrangement may exist. A fragment that is no step's reactant has seldom had such a start.", "Of 161 random states and tops on covered faces, a search twice as long from another seed found one lower by over 0.1 eV for 29 (18%), by 1.12 eV at most, and only a higher one for 25. It found one for 1 of the 2 that had none.", "In 14 random cases with no spin in the narrower cells, VASP's r²SCAN+rVV10 gave the saddles' heights over their two ends within 0.008 eV of this program's on average (1.0% of their mean size), and 0.04 eV at worst."], "search": "The learned potential PET-MAD relaxed 56 starts, and then 32 changes to the lowest. The starts brought the free molecule down onto the layer or into a hole in it, or took its poses from the clean face, so a lower form may lie behind a barrier. Another learned potential relaxed the lowest again. DFT relaxed 6 of the proposed structures. The given state is from one that was taken from the path of a step.", "reaction": "Mo(PF3)6(g) → Mo(PF3)6*", "its_energy_eV": {"covered": {"rev-vdW-DF2": -0.76, "r²SCAN+rVV10": -1.03, "optB88-vdW": -1.07, "RPBE": 0.72, "range": "1.79 eV, 200% of their mean size (0.31 eV without RPBE)", "signs": "differ, but only by RPBE's"}, "clean": {"rev-vdW-DF2": -0.44, "r²SCAN+rVV10": -0.66, "optB88-vdW": -0.65, "RPBE": 0.37}}, "rise_from_the_clean_face_eV": {"rev-vdW-DF2": -0.32, "r²SCAN+rVV10": -0.37, "optB88-vdW": -0.42, "RPBE": 0.34, "range": "0.76 eV, 210% of their mean size (0.10 eV without RPBE)", "signs": "differ, but only by RPBE's"}, "in_rev-vdW-DF2": {"bonded": "P to 2 Mo", "bonded_on_the_clean_face": "no bond to the slab", "bonds_to_the_slab_Å": {"P7–Mo(s)": [2.28, 3.0]}, "own_bonds_Å": {"Mo1–P3": 2.38, "F2–P3": 1.58, "P3–F4": 1.58, "P3–F5": 1.58, "F6–P7": 1.64, "P7–F8": 1.61, "Mo1–F9": 2.37, "P7–F9": 1.7, "Mo1–P11": 2.35, "F10–P11": 1.59, "P11–F12": 1.58, "P11–F13": 1.6, "Mo1–P15": 2.26, "F14–P15": 1.59, "P15–F16": 1.59, "P15–F17": 1.59, "Mo1–P19": 2.35, "F18–P19": 1.58, "P19–F20": 1.58, "P19–F21": 1.6, "Mo1–P23": 2.36, "F22–P23": 1.59, "P23–F24": 1.58, "P23–F25": 1.58}, "bader_charge_e": -0.8, "bader_charges_e": {"Mo1": 0.72, "F2": -0.79, "P3": 2.26, "F4": -0.79, "F5": -0.79, "F6": -0.81, "P7": 1.77, "F8": -0.81, "F9": -0.81, "F10": -0.8, "P11": 2.21, "F12": -0.79, "F13": -0.82, "F14": -0.8, "P15": 2.18, "F16": -0.8, "F17": -0.79, "F18": -0.8, "P19": 2.2, "F20": -0.79, "F21": -0.83, "F22": -0.8, "P23": 2.24, "F24": -0.79, "F25": -0.79}, "work_function_eV": {"the_layer_alone": 4.24, "with_it": 5.12}, "wavenumbers_cm-1": "7 14 18 20 22 24 27 31 36 43 44 51 57 66 67 70 76 83 87 93 105 166 168 172 175 189 195 196 199 202 205 211 216 222 224 226 309 310 318 333 338 339 346 347 353 360 364 367 392 395 403 462 465 471 480 488 510 528 661 715 740 765 781 784 789 794 797 803 809 815 825 832 835 850 898", "to_the_nearest_spectators_Å": ["F8–I(l) 3.42", "F22–I(l) 3.42", "F18–I(l) 3.52"], "structure_Å": "Mo1 0.00 0.00 5.43; F2 2.95 1.70 6.20; P3 1.37 1.73 6.31; F4 1.28 2.03 7.86; F5 1.15 3.21 5.80; F6 0.21 3.27 2.64; P7 0.84 1.82 2.21; F8 2.02 1.92 3.30; F9 -0.18 1.03 3.30; F10 -1.01 -3.10 4.29; P11 -1.49 -1.63 4.63; F12 -2.75 -2.04 5.49; F13 -2.27 -1.36 3.27; F14 1.43 -1.11 8.26; P15 0.08 -1.08 7.42; F16 -0.21 -2.64 7.48; F17 -0.88 -0.67 8.62; F18 1.89 -2.83 5.06; P19 1.84 -1.28 4.73; F20 3.31 -0.94 5.19; F21 2.16 -1.42 3.16; F22 -2.18 2.60 5.24; P23 -1.82 1.33 6.12; F24 -1.78 2.06 7.52; F25 -3.29 0.75 6.24; Mo(s) 1.11 1.12 0.05; Mo(s) 0.16 3.69 -0.03; I(l) 5.29 2.06 2.30; I(l) -3.91 2.73 2.29; I(l) 1.35 -4.96 2.32"}, "notes": ["Mo(PF3)6* is bound differently on the clean face (no bond to the slab), so the two faces' values are of unlike states."], "notes_on_the_results": {"doubts": ["Mo(PF3)6* has a ligand that touches its Mo only by another atom than the usual P, which is 3.80 Å away."]}, "run_times": ["a search for a fragment's layers with the learned potential PET-MAD (118 atoms): 1,167 s on 16 vCPUs (AMD EPYC).", "anneals by molecular dynamics, and relaxations with a learned potential, and not DFT (106 atoms): 133 s on one shared H100.", "relaxations with a learned potential, and not DFT, 2 runs (106 to 131 atoms): 1 to 4 s each on one shared H100.", "rev-vdW-DF2 relaxation of a slab in our DFT code, 10 runs (106 to 131 atoms): 125 to 1,122 s each on 16 vCPUs (AMD EPYC, Intel Xeon).", "rev-vdW-DF2 single point on a slab in our DFT code, with a search for lower electronic states, 2 runs (106 atoms): 117 to 361 s each on 16 vCPUs (AMD EPYC).", "a search for a fragment's poses with the learned potential PET-MAD (125 atoms): 867 s on 16 vCPUs (AMD EPYC).", "a search for a fragment's poses among spectators with the learned potential PET-MAD (131 atoms): 651 s on 16 vCPUs (Intel Xeon).", "a run of our DFT code that needed more memory, 2 runs (106 to 131 atoms): 261 to 974 s each on 16 vCPUs (Intel Xeon).", "rev-vdW-DF2 single point on a slab in our DFT code, with a search for lower electronic states, 2 runs (106 to 131 atoms): 392 to 919 s each on 32 vCPUs (AMD EPYC, Intel Xeon).", "r²SCAN+rVV10 single point on a slab in our DFT code, with a search for lower electronic states, 2 runs (106 to 131 atoms): 430 to 1,150 s each on 16 vCPUs (AMD EPYC, Intel Xeon).", "optB88-vdW single point on a slab in our DFT code, with a search for lower electronic states, 2 runs (106 to 131 atoms): 210 to 582 s each on 16 vCPUs (Intel Xeon).", "RPBE single point on a slab in our DFT code, with a search for lower electronic states, 2 runs (106 to 131 atoms): 102 to 207 s each on 16 vCPUs (AMD EPYC, Intel Xeon).", "rev-vdW-DF2 force constants of an adsorbate by finite differences in our DFT code, 5 runs (131 atoms): 1,407 to 5,870 s each on 16 vCPUs (AMD EPYC, Intel Xeon)."]}